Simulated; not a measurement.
{"film": "Ru", "face": "Ru(10-11)", "precursor": "Ru(tmm)(CO)3", "co_reactants": ["CH3OH"], "abbreviations": {"tmm": "trimethylenemethane, C4H6"}, "about": "A calculated cycle of thermal atomic layer deposition (ALD), in growth on one face of the film itself, so it says nothing of nucleation on another material. Its values are calculated, and use a measurement only where they say so. The precursor and the process may never have been tried, and volatility wasn't calculated. * marks an adsorbed species, (g) a gas and (s) a solid. Formulas show which atoms are joined, and no multiple bonds.", "caveat": "In rev-vdW-DF2's tests of this slab with Cl, CO and an adatom, a finer k-mesh than the energies' moved an energy of adsorption by up to 0.02 eV (1.0%), a wider cell (where the site was the same) by 0.008 eV (0.4%), and more held layers by 0.09 eV (4.8%), where the percentages are of those energies' mean size.", "series": ["Thermal ALD on Ru(10-11) with CH3OH, in which the metal's precursor changes", "Thermal ALD on Ru(10-11) from Ru(tmm)(CO)3, in which the co-reactant changes", "Thermal ALD from Ru(tmm)(CO)3 and CH3OH, in which the film or its face changes"], "conditions": "Ru(tmm)(CO)3 at 10 Pa for 2 s, then CH3OH at 100 Pa for 10 s, each followed by 5 s in vacuum.", "method": {"slab": "The slab was cut from the crystal at rev-vdW-DF2's lattice (a = 2.711, c = 4.276 Å), and is 6.5 Å thick, with its lowest 50% of atoms held. In rev-vdW-DF2 its surface energy is 10% above that of the lowest face that was tried, (0001).", "dft": "Plane-wave PAW DFT in our DFT code. Each adsorbed fragment and each step was calculated alone on a slab about 11 to 14 Å wide. Learned potentials proposed poses and paths, and rev-vdW-DF2 gave the structures and the adsorbates' harmonic vibrations. r²SCAN+rVV10, optB88-vdW and RPBE are single points on those. optB88-vdW is close kin to rev-vdW-DF2, so their agreement shows little. RPBE has no dispersion, and can leave a molecule unbound on those structures, which acts as a false barrier to its landing, so its kinetics means little for bulky precursors.", "network": "The steps were listed by rule: the loss of each ligand, the scissions of small fragments, chosen transfers of H and of ligands, and the ways to volatile products. A step outside that list may be faster. A metal complex or silane that any of our cycles doses is taken only in the pose in which it lands, even where a step makes it on the face. Some have a form that is lower by 0.2 to about 2 eV, so such a step can be far too slow. A larger ligand breaks down only by the one or two routes that a rough search with the learned potential PET-MAD found easiest, and takes H in one order. That choice matters: for one Ru precursor, adding other cycles' carbon fragments cut the growth 7 to 600 times, and the precursor's own deposition thousands of times.", "rates": "Harmonic transition-state theory, on the adsorbates' own modes less a saddle's lowest, with those under 50 cm⁻¹ raised to that, and ideal gases with their full entropy. There's no tunnelling, and equivalent paths count once. Diffusion and a molecule's landing in its adsorbed state are assumed to have no barrier. An atom joins or leaves a solid, with no barrier, as a bare adatom. On a flat face a lone one usually lies well above the solid, so the last ligand may leave more easily at a real step or island. A metal atom can also do so with one of the face's O, as at a kink, and in a further run with one halogen. Either can give etching, which may or may not be real. Where DFT's layers of a compound film's own elements, or of Al or Zn, gather into islands, atoms also pass straight between those and the solids, which can speed etching as well as growth, though a step's values are a lone adatom's. Other atoms first have to leave theirs.", "simulation": "Our own mean-field rate equations, with 15 sites a nm² and nothing fitted to measurements, ran from the clean face for up to 100 cycles. Residues can go on building up for thousands, so even a growth that isn't marked as still changing may later fall, or stop. By-products never return, one with a metal, Si or B but no C or H leaves no faster than its vapour pressure in that functional allows (where it isn't also a reactant, and the calculated solids and 100 Pa of O2 can make it up; RPBE's is often many powers of ten above the others', and can give false etching), and the face keeps its structure. In a cycle, residues stay on top and block the face, and a solid that their chemical potentials favour is only noted. The precursor was also run by itself, on the steps that all its cycles on this face share, and once more with its metal's carbides, nitrides, oxides and phosphides free to grow and one atomic layer of the film within reach. Any carbon of its own can also become graphite, with no barrier, in a third such run, and in no other. In those three its own O, and its N except on a nitride, are crowded as its other fragments are. No other solid has a surface of its own, so the model can miss the growth of an oxide that ends a real window. The cycles ended sooner only where they repeated exactly, or were very slow to integrate. Any others are marked as still changing if their deposit varied by over 5% plus 0.005 atoms a nm² in the last 30, unless they swing. A swing's mean can depend on the time steps. Bare foreign adatoms that are under 1e-20 a site name no solid, unless the face also holds islands of them, or bare carbon chains.", "crowding": "A fragment's binding weakens as in DFT's layers of it, or of one with the same two or more atoms other than H, and steeply beyond the densest, which a small cell can make too sharp for a large ligand. Any other, and NH3, is raised by the layer's spreading pressure times its van der Waals footprint, and if it's volatile by at most its binding. Any attraction in DFT's layers is left out, unless single atoms gather into islands. A gas with a calculated vapour pressure counts as volatile above 1e-4 Pa, a sharp switch that can itself start or stop the growth. Only this cycle's own layers lend their curves, so another cycle on this face may crowd the same fragment differently. A molecule that may lie on top of the layer takes almost no room, so one that evaporates slowly can pile up past a layer. A metal complex's saddle is raised as its reactants are, and any other by the mean of its two sides. There are no hydrogen bonds between unlike species, so NH3 and H2O are hindered too much. In 5678 of our rev-vdW-DF2 calculations of a fragment or a saddle in a layer of another, made after this rule was chosen, the mean rise was 0.52 eV, and 0.80 eV by this rule, whose mean error was 0.50 eV (77% of the rises' mean size). 40% of those layers were of O, CO, Cl or F, and 75% on pure metals. A full layer can jam, since a step's products need their whole size in it, which can give a false lack of growth. Growth can be very sensitive to those sizes: making one residue 7% smaller cut one cycle's a hundredfold, and giving fragments that differ only in H their own sizes, in place of one, moved some onsets by over 200 K, in several functionals alike. The model also assumes that H crowds only H, that bare metal atoms crowd only each other, that a co-reactant's own O, N, halogen, Si, B, Al or Zn species crowd only each other (but for O beside a halide or oxide precursor), and that all the rest crowd each other. In DFT's layers those groups do crowd each other. The assumption stands in for a real layer's defects and for reactions on top of it, so the groups' amounts can add up to more than a real face holds. One further run has a single group. Where a layer was calculated in two cells, and its lone fragment binds more strongly in the wider one than in the narrower, that gain is left out, as is any smaller repulsion."}, "checks_against_measurements": ["This model missed our pass mark against published processes (70% of each outcome right, and temperatures within 50 K, better than guessing their median and 75% in order). So did an earlier version, whose cases guided its changes. It ran at its own doses, on flat faces, and is fitted to no case, but wasn't built blind to any. Growth counted, self-limited or not, at any temperature that the paper tried, unless one foreign solid stayed favoured. The figures are rev-vdW-DF2's. Its new cases are too few for a pass. Of 6 processes that grew the metal, it grew it in 3, but all of those are just old cases with one more dose. In 6 that grew an oxide or a nitride, it grew no metal, but nothing else either. For 7 precursors, its temperatures of decomposition were a mean 219 K from the published ones (42% of the absolute temperature; +162 K with its sign), or 120 K (23%; +40 K) if their carbon can become graphite, against 85 K for guessing their median. Many of the published ones are only upper bounds, and one is disputed. On the old cases, which are no test of the changes, it grew the metal in 19 of the 24 that did (RPBE in 4, and rev-vdW-DF2 in 2 if every adsorbate crowds every other), and wrongly in 3 of the 11 that didn't. It was off by 78 K (16%; +58 K) in 18 lowest reported temperatures of growth, against 47 K for guessing, and by 267 K (50%; +255 K) in 8 of decomposition, or 126 K (24%; +37 K) with graphite, against 86 K. Temperatures outside 50 to 650 °C count as those ends, and without graphite 9 of the 15 precursors didn't decompose below 650 °C. Most of the processes that grew the metal burn the ligands of Ru, Rh or Ir, and none confirms the model's growth from a chloride, or of a silicide or an aluminide.", "The model also missed our pass mark on published processes for Co, Cu, Ni, Pt, W and four nitrides, with no silicide or aluminide among them. They were listed beforehand, but the model was then changed after runs on closely related cycles, and a few weren't calculated. In rev-vdW-DF2 it grew the metal in 13 of 15 that did (7 if every adsorbate crowds every other, and 4 in RPBE), though two of those were only a Cu precursor's own decomposition. The count stayed at 13 until more of nitrogen's steps were added, which made it 14, but that came after these results had been seen, so the gain is no test. It grew the metal in just 2 of 12 more that had been set aside as poorer tests. It grew a conducting nitride in 2 of 10 that did, and only from 450 °C. Of 28 that gave an oxide, another nitride or nothing, it wrongly grew the conductor in 11 (4 with that crowding), and nothing in 14. With O₂ or O₃ as the only co-reactant, all 12 processes of Co, Cu, Ni and W really gave oxides, but it gave the metal in 7. It was off by a mean 122 K (23% of the absolute temperature; +89 K with its sign) in 11 lowest reported temperatures of growth, most of all on the nitrides, against 79 K for guessing their median. In 11 temperatures of decomposition, many only bounds and none on Cu or Ni, it was off by 264 K (51%; +264 K), or 135 K (26%; +84 K) with graphite, against 66 K. Those figures count as 650 °C the 2 that didn't grow below that, and the 7 that didn't decompose (1 with graphite).", "Against the tabulated enthalpies of 26 whole reactions of 12 precursors (halides, carbonyls and RuO₄), for each molecule of precursor, the mean absolute error was 1.57 eV (47% of the mean size) in rev-vdW-DF2, 1.59 (47%) in r²SCAN+rVV10, 1.94 (57%) in optB88-vdW and 1.76 (52%) in RPBE. Every one was too far uphill in every method, so the methods' spread doesn't show this error. VASP repeated three of them in all but RPBE, and was a further 0.05 to 0.36 eV uphill (2% to 13% of the error). In rev-vdW-DF2, 93 differences between them of over 0.3 eV (5.1 on average) were 15% off, and 95% had the right sign. So rev-vdW-DF2 missed our pass mark (0.5 eV and 15%). For 3 that burn two precursors' ligands, the mean absolute error was 5.53 eV (8.9% of the mean size) in rev-vdW-DF2, 4.46 (7.1%) in r²SCAN+rVV10, 5.67 (9.1%) in optB88-vdW and 4.88 (7.8%) in RPBE. So rev-vdW-DF2 missed our pass mark (the same).", "Against 15 barriers of small molecules on Ru, Rh, Ir and NiAl, derived from measurements (three are those of functionals that match molecular beams, one of them RPBE), the mean absolute error was 0.41 eV (46% of the mean size) in rev-vdW-DF2, 0.50 (55%) in r²SCAN+rVV10, 0.35 (39%) in optB88-vdW and 0.16 (18%) in RPBE. On average rev-vdW-DF2 put the 7 from the gas 0.56 eV (77%) too low, the 5 splittings on the surface 0.29 eV (31%) too low and the 3 recombinations 0.28 eV (22%) too high. In rev-vdW-DF2, 29 differences between them of over 0.2 eV (0.87 on average) were 58% off, and 86% had the right sign. So rev-vdW-DF2 missed our pass mark (0.2 eV and 25%, with differences under 50% off and 85% right in sign). RPBE met it. Trends between faces are barely tested. No measured case had a halogen, a precursor or a large ligand, or was on Mo or a silicide.", "Against 9 binding energies of H, O and small molecules on Ru, Rh and Ir, derived from measurements, the mean absolute error was 0.33 eV (29% of the mean size) in rev-vdW-DF2, 0.49 (43%) in r²SCAN+rVV10, 0.33 (29%) in optB88-vdW and 0.29 (25%) in RPBE. In rev-vdW-DF2, all of them were too strong. RPBE's error is mostly that of NH₃ and two alkanes, which it binds too weakly or not at all. In rev-vdW-DF2, 7 differences between them of over 0.2 eV (0.61 on average) were 25% off, and 100% had the right sign. So rev-vdW-DF2 missed our pass mark (0.2 eV and 25%, with differences under 50% off and 85% right in sign). Trends between faces are barely tested. No measured case had a halogen, a precursor or a large ligand, or was on Mo or a compound."], "this_network": {"fragments": 58, "steps": {"with a saddle": 82, "with no saddle on their lowest proposed path": 2, "with an estimated top": 1}, "layers": 11}, "how_steps_are_given": "Each functional's list is the reaction energy and the barrier (electronic, in eV), and log10 of the rate constant per second at 200, 300 and 400 °C. All are for the bare face, and count from reactants that lie apart, so crowding changes them. A rate is the constant times each reactant's coverage, and a landing's is for one site at its dose's pressure. The bonds and the prefactor are rev-vdW-DF2's, and the prefactor goes with the electronic barrier at 300 °C. The lists of fastest steps rank only scissions, chosen transfers and desorption, and not additions or most other reverse steps, which may be faster.", "cycle": {"simulation": "rev-vdW-DF2's at 400 °C", "outcome": "no growth of Ru, with solid C favoured", "route": "A closed route for one unit of film, which doesn't run at any useful rate. It's pieced together from the commonest steps in any of that simulation's cycles, with a preference for taking up a co-reactant and for ordinary by-products.", "net": {"reaction": "Ru(tmm)(CO)3(g) + CH3OH(g) → Ru(s) + CH3C(CH2)CH3(g) + HCHO(g) + 3 CO(g)", "electronic energy, and free energy at 200, 300 and 400 °C with each gas at 1 bar, in eV": {"rev-vdW-DF2": [2.44, 0.02, -0.43, -0.87], "r²SCAN+rVV10": [2.7, 0.29, -0.16, -0.61], "optB88-vdW": [2.34, -0.08, -0.53, -0.97], "RPBE": [2.11, -0.31, -0.76, -1.2]}, "agreement": "The functionals agree on the sign at 300 °C, where they differ by up to 0.60 eV, or 128% of its mean size.", "by_other_methods": {"about": "Enthalpy at 298 K, partly from measurement. The gases and the solid's free atoms are in each method, in Gaussians, with rev-vdW-DF2's vibrations. The atoms condense by their elements' measured enthalpies of sublimation (CRC Handbook, 2000), and a compound forms from its elements in rev-vdW-DF2. It has no spin–orbit coupling, whose lowering of a heavy atom would put deposition further downhill. No rate or simulation uses it. Against the tabulated enthalpies of 12 reductions of gaseous halides and oxides by H₂, the mean absolute error was 0.46 eV (20% of the mean size) in ωB97M-V, 0.55 (23%) in ωB97M(2) and 0.35 (15%) in CCSD(T). So ωB97M-V missed our pass mark (0.5 eV and 15%). On the 26 reactions by which the slabs' methods were checked, the mean absolute error was 0.72 eV (21% of the mean size) in ωB97M-V, 0.85 (25%) in ωB97M(2) and 0.32 (9.4%) in CCSD(T). On the 3 that burn ligands, the mean absolute error was 1.68 eV (2.7% of the mean size) in ωB97M-V, 1.68 (2.7%) in ωB97M(2) and 0.32 (2.1%) in CCSD(T) (on the 1 that gave a value). No scored case had Rh or Ir.", "enthalpy_at_25_°C_eV": {"CCSD(T)": 1.39, "ωB97M-V": 0.85, "ωB97M(2)": 1.78}}}, "doses": [{"dose": "Ru(tmm)(CO)3", "sum": "Ru(tmm)(CO)3(g) + 2 CHCC* → Ru(s) + CH3C(CH2)CH3(g) + 3 CO(g) + 3 C2*", "steps": [{"step": "Ru(tmm)(CO)3(g) → Ru(tmm)(CO)3*", "rev-vdW-DF2": [-4.3, 0.0, 3.7, 3.7, 3.6], "r²SCAN+rVV10": [-4.97, 0.0, 3.7, 3.7, 3.6], "optB88-vdW": [-4.0, 0.0, 3.7, 3.7, 3.6], "RPBE": [-1.7, 0.0, 3.7, 3.7, 3.6]}, {"step": "Ru(tmm)(CO)3* → Ru(tmm)(CO)2* + CO*", "rev-vdW-DF2": [-0.86, 0.17, 10.9, 11.2, 11.5], "r²SCAN+rVV10": [-0.85, 0.2, 10.6, 11.0, 11.3], "optB88-vdW": [-0.88, 0.14, 11.3, 11.6, 11.7], "RPBE": [-0.72, 0.08, 11.9, 12.1, 12.2], "bonds_at_the_saddle": "Ru–C 2.16 Å", "log10_prefactor": 12.8}, {"step": "Ru(tmm)(CO)2* → Ru(tmm)(CO)* + CO*", "rev-vdW-DF2": [-0.38, 0.36, 10.0, 10.7, 11.2], "r²SCAN+rVV10": [-0.39, 0.45, 9.0, 9.9, 10.5], "optB88-vdW": [-0.32, 0.26, 11.0, 11.5, 11.9], "RPBE": [-0.53, 0.05, 13.0, 13.1, 13.1], "bonds_at_the_saddle": "Ru–C 2.41 Å", "log10_prefactor": 13.9}, {"step": "Ru(tmm)(CO)* → Ru(tmm)* + CO*", "rev-vdW-DF2": [-0.11, 0.2, 10.7, 11.1, 11.3], "r²SCAN+rVV10": [-0.15, 0.22, 10.5, 10.9, 11.2], "optB88-vdW": [-0.09, 0.11, 11.6, 11.8, 12.0], "RPBE": [-0.12, 0.09, 11.8, 12.0, 12.2], "bonds_at_the_saddle": "Ru–C 2.28 Å", "log10_prefactor": 12.8}, {"step": "Ru(tmm)* → Ru* + tmm*", "rev-vdW-DF2": [-0.08, 0.28, 9.9, 10.4, 10.8], "r²SCAN+rVV10": [0.0, 0.36, 9.0, 9.6, 10.1], "optB88-vdW": [-0.09, 0.25, 10.2, 10.6, 11.0], "RPBE": [0.04, 0.37, 8.9, 9.6, 10.1], "bonds_at_the_saddle": "Ru–C 2.90 Å", "log10_prefactor": 12.8}, {"step": "CHCC* → CHC* + C*", "times": "2", "rev-vdW-DF2": [-0.85, 0.91, 3.7, 5.3, 6.5], "r²SCAN+rVV10": [-0.99, 0.87, 4.2, 5.7, 6.8], "optB88-vdW": [-0.73, 1.04, 2.4, 4.3, 5.6], "RPBE": [-0.79, 0.96, 3.2, 4.9, 6.1], "bonds_at_the_saddle": "C–C 1.82 Å", "log10_prefactor": 13.4}, {"step": "CHC* → C2* + H*", "times": "2", "rev-vdW-DF2": [0.4, 1.44, -0.4, 2.0, 3.7], "r²SCAN+rVV10": [0.31, 1.44, -0.4, 2.0, 3.7], "optB88-vdW": [0.47, 1.51, -1.2, 1.3, 3.1], "RPBE": [0.49, 1.49, -1.0, 1.5, 3.3], "bonds_at_the_saddle": "C–H 1.46 Å", "log10_prefactor": 14.6}, {"step": "tmm* + H* → CH3C(CH2)CH2*", "rev-vdW-DF2": [0.4, 0.83, 4.3, 5.9, 7.0], "r²SCAN+rVV10": [0.44, 0.9, 3.5, 5.2, 6.4], "optB88-vdW": [0.42, 0.84, 4.2, 5.8, 6.9], "RPBE": [0.19, 0.75, 5.1, 6.6, 7.6], "bonds_at_the_saddle": "C–H 1.49 Å", "log10_prefactor": 13.2}, {"step": "CH3C(CH2)CH2* + H* → CH3C(CH2)CH3*", "rev-vdW-DF2": [0.63, 0.83, 3.5, 5.2, 6.3], "r²SCAN+rVV10": [0.77, 0.96, 2.0, 4.0, 5.3], "optB88-vdW": [0.46, 0.71, 4.7, 6.2, 7.2], "RPBE": [0.38, 0.73, 4.5, 6.0, 7.1], "bonds_at_the_saddle": "C–H 1.45 Å", "log10_prefactor": 12.4}, {"step": "CH3C(CH2)CH3* → CH3C(CH2)CH3(g)", "rev-vdW-DF2": [1.59, 1.59, 0.4, 3.4, 5.4], "r²SCAN+rVV10": [1.88, 1.88, -2.7, 0.8, 3.2], "optB88-vdW": [1.48, 1.48, 1.6, 4.3, 6.2], "RPBE": [0.35, 0.35, 13.0, 13.1, 13.1], "log10_prefactor": 17.3}, {"step": "CO* → CO(g)", "times": "3", "rev-vdW-DF2": [2.19, 2.19, -6.9, -2.9, -0.2], "r²SCAN+rVV10": [2.37, 2.37, -8.8, -4.5, -1.5], "optB88-vdW": [2.07, 2.07, -5.6, -1.8, 0.7], "RPBE": [1.63, 1.63, -0.9, 2.0, 4.0], "log10_prefactor": 16.3}, {"step": "2 C* → C2*", "rev-vdW-DF2": [1.58, 2.15, -9.7, -5.7, -2.9], "r²SCAN+rVV10": [1.73, 2.28, -11.1, -6.9, -3.9], "optB88-vdW": [1.46, 2.12, -9.3, -5.4, -2.7], "RPBE": [1.48, 2.11, -9.3, -5.4, -2.6], "bonds_at_the_saddle": "C–C 1.90 Å", "log10_prefactor": 13.2}, {"step": "Ru* → Ru(s)", "reaction_energy_eV": {"rev-vdW-DF2": -0.82, "r²SCAN+rVV10": -0.86, "optB88-vdW": -0.75, "RPBE": -0.7}}]}, {"dose": "CH3OH", "sum": "CH3OH(g) + 3 C2* → HCHO(g) + 2 CHCC*", "steps": [{"step": "CH3OH(g) → CH3OH*", "rev-vdW-DF2": [-0.82, 0.0, 5.2, 5.1, 5.1], "r²SCAN+rVV10": [-0.97, 0.0, 5.2, 5.1, 5.1], "optB88-vdW": [-0.85, 0.0, 5.2, 5.1, 5.1], "RPBE": [-0.23, 0.0, 3.9, 3.7, 3.6]}, {"step": "CH3OH* → CH3O* + H*", "rev-vdW-DF2": [-0.95, 0.48, 9.3, 9.8, 10.3], "r²SCAN+rVV10": [-1.07, 0.53, 8.8, 9.4, 9.9], "optB88-vdW": [-0.89, 0.53, 8.7, 9.4, 9.9], "RPBE": [-0.69, 0.7, 7.0, 8.0, 8.7], "bonds_at_the_saddle": "O–H 1.27 Å", "log10_prefactor": 14.1}, {"step": "CH3O* → HCHO* + H*", "rev-vdW-DF2": [-0.35, 0.73, 6.2, 7.3, 8.1], "r²SCAN+rVV10": [-0.46, 0.73, 6.2, 7.3, 8.1], "optB88-vdW": [-0.21, 0.81, 5.4, 6.6, 7.5], "RPBE": [-0.1, 0.84, 5.1, 6.4, 7.3], "bonds_at_the_saddle": "C–H 1.43 Å", "log10_prefactor": 13.7}, {"step": "HCHO* → HCHO(g)", "rev-vdW-DF2": [1.95, 1.95, -3.0, 0.6, 3.1], "r²SCAN+rVV10": [2.24, 2.24, -6.1, -2.0, 0.9], "optB88-vdW": [1.85, 1.85, -1.9, 1.4, 3.8], "RPBE": [1.05, 1.05, 6.6, 8.5, 9.8], "log10_prefactor": 17.7}, {"step": "C2* + H* → CHC*", "times": "2", "rev-vdW-DF2": [-0.4, 1.03, 2.8, 4.6, 6.0], "r²SCAN+rVV10": [-0.31, 1.13, 1.7, 3.8, 5.3], "optB88-vdW": [-0.47, 1.04, 2.6, 4.5, 5.9], "RPBE": [-0.49, 1.01, 3.0, 4.9, 6.2], "bonds_at_the_saddle": "C–H 1.46 Å", "log10_prefactor": 13.7}, {"step": "C2* → 2 C*", "rev-vdW-DF2": [-1.58, 0.57, 7.1, 8.2, 8.9], "r²SCAN+rVV10": [-1.73, 0.56, 7.3, 8.3, 9.0], "optB88-vdW": [-1.46, 0.65, 6.3, 7.5, 8.3], "RPBE": [-1.48, 0.63, 6.5, 7.7, 8.5], "bonds_at_the_saddle": "C–C 1.90 Å", "log10_prefactor": 13.2}, {"step": "CHC* + C* → CHCC*", "times": "2", "rev-vdW-DF2": [0.85, 1.76, -5.8, -2.5, -0.2], "r²SCAN+rVV10": [0.99, 1.86, -6.8, -3.3, -0.9], "optB88-vdW": [0.73, 1.76, -5.8, -2.5, -0.2], "RPBE": [0.79, 1.75, -5.6, -2.3, -0.1], "bonds_at_the_saddle": "C–C 1.82 Å", "log10_prefactor": 13.0}]}]}, "competing_reactions": {"fastest_steps_of_each_reactant_and_ligand": {"Ru(tmm)(CO)3*": [{"step": "Ru(tmm)(CO)3* → Ru(tmm)(CO)2* + CO*", "values": "as above"}, {"step": "Ru(tmm)(CO)3* → Ru(CH2C(CH)CH2)(CO)3* + H*", "rev-vdW-DF2": [-0.74, 0.55, 8.8, 9.6, 10.1], "r²SCAN+rVV10": [-0.79, 0.57, 8.6, 9.4, 10.0], "optB88-vdW": [-0.74, 0.63, 8.0, 8.9, 9.6], "RPBE": [-0.68, 0.63, 7.9, 8.9, 9.5], "bonds_at_the_saddle": "C–H 1.67 Å", "log10_prefactor": 14.4}, {"step": "Ru(tmm)(CO)3* → Ru(CO)3* + tmm*", "note": "Its top is the highest of several saddles. In DFT further bonds parted beyond its top.", "rev-vdW-DF2": [-0.61, 0.77, 6.7, 7.9, 8.8], "r²SCAN+rVV10": [-0.61, 0.77, 6.8, 8.0, 8.8], "optB88-vdW": [-0.61, 0.9, 5.4, 6.8, 7.8], "RPBE": [-0.48, 0.98, 4.5, 6.1, 7.2], "bonds_at_the_saddle": "Ru–C 3.27 Å", "log10_prefactor": 14.7}, {"step": "Ru(tmm)(CO)3* → Ru(tmm)(CO)3(g)", "rev-vdW-DF2": [4.3, 4.3, -27.2, -19.1, -13.4], "r²SCAN+rVV10": [4.97, 4.97, -34.3, -24.9, -18.4], "optB88-vdW": [4.0, 4.0, -24.0, -16.4, -11.2], "RPBE": [1.7, 1.7, 0.6, 3.8, 6.0], "log10_prefactor": 18.8}], "CH3OH*": [{"step": "CH3OH* → CH3O* + H*", "values": "as above"}, {"step": "CH3OH* → CH3OH(g)", "rev-vdW-DF2": [0.82, 0.82, 7.9, 9.2, 10.2], "r²SCAN+rVV10": [0.97, 0.97, 6.3, 7.9, 9.0], "optB88-vdW": [0.85, 0.85, 7.6, 9.0, 9.9], "RPBE": [0.23, 0.23, 13.0, 13.1, 13.1], "log10_prefactor": 16.5}, {"step": "CH3OH* → CH2OH* + H*", "rev-vdW-DF2": [-0.46, 0.52, 7.8, 8.5, 9.0], "r²SCAN+rVV10": [-0.6, 0.51, 7.9, 8.6, 9.0], "optB88-vdW": [-0.29, 0.62, 6.7, 7.6, 8.2], "RPBE": [-0.1, 0.74, 5.5, 6.6, 7.4], "bonds_at_the_saddle": "C–H 1.47 Å", "log10_prefactor": 13.1}], "tmm*": [{"step": "tmm* → CH2C(CH)CH2* + H*", "rev-vdW-DF2": [-0.13, 0.47, 9.1, 9.9, 10.4], "r²SCAN+rVV10": [-0.21, 0.49, 9.0, 9.7, 10.3], "optB88-vdW": [-0.04, 0.53, 8.5, 9.4, 9.9], "RPBE": [-0.05, 0.48, 9.1, 9.8, 10.3], "bonds_at_the_saddle": "C–H 1.65 Å", "log10_prefactor": 14.0}], "CO*": [{"step": "CO* → C* + O*", "rev-vdW-DF2": [-0.78, 1.51, -3.3, -0.5, 1.4], "r²SCAN+rVV10": [-0.95, 1.5, -3.2, -0.5, 1.4], "optB88-vdW": [-0.69, 1.59, -4.1, -1.3, 0.8], "RPBE": [-0.52, 1.73, -5.6, -2.5, -0.3], "bonds_at_the_saddle": "C–O 1.76 Å", "log10_prefactor": 12.7}, {"step": "CO* → CO(g)", "values": "as above"}]}, "the_precursor_alone": {"about": "One dose and purge of the precursor on the clean face at 400 °C, in rev-vdW-DF2's simulation.", "gases_given_off_less_taken_up_per_nm2": {"CO(g)": 12, "H2(g)": 9.3, "Ru(tmm)(CO)3(g)": -4.0}, "left_on_each_nm2": {"CHCC*": 5.1, "C2*": 0.3}, "one_of_its_routes": "Ru(tmm)(CO)3(g) → Ru(s) + 4/3 CHCC* + 3 CO(g) + 7/3 H2(g)", "steps": [{"step": "Ru(tmm)(CO)3(g) → Ru(tmm)(CO)3*", "values": "as above"}, {"step": "Ru(tmm)(CO)3* → Ru(tmm)(CO)2* + CO*", "values": "as above"}, {"step": "Ru(tmm)(CO)2* → Ru(tmm)(CO)* + CO*", "values": "as above"}, {"step": "Ru(tmm)(CO)* → Ru(tmm)* + CO*", "values": "as above"}, {"step": "Ru(tmm)* → Ru* + tmm*", "values": "as above"}, {"step": "tmm* → CH2C(CH)CH2* + H*", "values": "as above"}, {"step": "CH2C(CH)CH2* → CH2C(C)CH2* + H*", "rev-vdW-DF2": [-0.55, 0.26, 11.3, 11.6, 11.8], "r²SCAN+rVV10": [-0.65, 0.23, 11.6, 11.9, 12.1], "optB88-vdW": [-0.46, 0.33, 10.5, 11.0, 11.3], "RPBE": [-0.59, 0.22, 11.6, 11.9, 12.1], "bonds_at_the_saddle": "C–H 1.45 Å", "log10_prefactor": 13.9}, {"step": "CH2C(C)CH2* → CH2C(C)CH* + H*", "rev-vdW-DF2": [-0.15, 0.55, 8.4, 9.2, 9.7], "r²SCAN+rVV10": [-0.22, 0.55, 8.4, 9.2, 9.8], "optB88-vdW": [-0.02, 0.66, 7.2, 8.2, 8.9], "RPBE": [0.01, 0.71, 6.7, 7.8, 8.6], "bonds_at_the_saddle": "C–H 1.63 Å", "log10_prefactor": 14.0}, {"step": "CH2C(C)CH* → CH2CC* + CH*", "rev-vdW-DF2": [-0.83, 0.66, 6.6, 7.8, 8.6], "r²SCAN+rVV10": [-0.95, 0.67, 6.5, 7.7, 8.6], "optB88-vdW": [-0.82, 0.68, 6.4, 7.6, 8.4], "RPBE": [-0.86, 0.67, 6.5, 7.7, 8.5], "bonds_at_the_saddle": "C–C 1.98 Å", "log10_prefactor": 13.6}, {"step": "CH2CC* → CHCC* + H*", "rev-vdW-DF2": [-0.24, 0.49, 9.4, 10.1, 10.6], "r²SCAN+rVV10": [-0.31, 0.49, 9.4, 10.1, 10.6], "optB88-vdW": [-0.12, 0.59, 8.3, 9.2, 9.8], "RPBE": [-0.1, 0.61, 8.2, 9.1, 9.7], "bonds_at_the_saddle": "C–H 1.56 Å", "log10_prefactor": 14.4}, {"step": "CO* → CO(g)", "times": "3", "values": "as above"}, {"step": "CH* → C* + H*", "times": "2/3", "rev-vdW-DF2": [-0.12, 0.9, 5.1, 6.6, 7.6], "r²SCAN+rVV10": [-0.23, 0.88, 5.3, 6.8, 7.8], "optB88-vdW": [-0.03, 1.01, 4.0, 5.7, 6.8], "RPBE": [-0.03, 0.97, 4.4, 6.0, 7.1], "bonds_at_the_saddle": "C–H 1.47 Å", "log10_prefactor": 14.5}, {"step": "CH* + C* → CHC*", "times": "1/3", "rev-vdW-DF2": [1.05, 1.58, -3.8, -0.8, 1.3], "r²SCAN+rVV10": [1.2, 1.72, -5.2, -2.0, 0.2], "optB88-vdW": [0.97, 1.55, -3.5, -0.6, 1.4], "RPBE": [0.96, 1.52, -3.1, -0.3, 1.7], "bonds_at_the_saddle": "C–C 1.92 Å", "log10_prefactor": 13.1}, {"step": "CHC* + C* → CHCC*", "times": "1/3", "values": "as above"}, {"step": "2 H* → H2*, with no saddle by assumption", "times": "7/3", "note": "Many starts of H2* fell apart as they relaxed on the learned potential PET-MAD, so the simulation lets it split and rejoin with no saddle, beside any path that has one. DFT didn't test that.", "reaction_energy_eV": {"rev-vdW-DF2": 0.81, "r²SCAN+rVV10": 0.92, "optB88-vdW": 0.74, "RPBE": 0.74}}, {"step": "H2* → H2(g)", "times": "7/3", "rev-vdW-DF2": [0.53, 0.53, 9.0, 9.9, 10.5], "r²SCAN+rVV10": [0.68, 0.68, 7.4, 8.6, 9.4], "optB88-vdW": [0.47, 0.47, 9.6, 10.4, 10.9], "RPBE": [0.32, 0.32, 11.3, 11.8, 12.1], "log10_prefactor": 14.6}, {"step": "Ru* → Ru(s)", "values": "as above"}]}, "by_thermodynamics": {"about": "Each reactant's most favourable overall reaction by itself or with the film, whatever its rate, among the calculated solids and this network's gases, by rev-vdW-DF2's free energy at 300 °C.", "Ru(tmm)(CO)3": {"reaction": "Ru(tmm)(CO)3(g) → Ru(s) + 4 C(s) + 3/2 CO2(g) + 3/2 CH4(g)", "electronic energy, and free energy at 200, 300 and 400 °C with each gas at 1 bar, in eV": {"rev-vdW-DF2": [-3.36, -4.34, -4.53, -4.72], "r²SCAN+rVV10": [-3.42, -4.4, -4.59, -4.78], "optB88-vdW": [-3.28, -4.26, -4.45, -4.64], "RPBE": [-2.65, -3.63, -3.83, -4.01]}, "agreement": "The functionals agree on the sign at 300 °C, where they differ by up to 0.76 eV, or 17% of its mean size."}, "CH3OH": {"reaction": "CH3OH(g) → 1/4 CO2(g) + 3/4 CH4(g) + 1/2 H2O(g)", "electronic energy, and free energy at 200, 300 and 400 °C with each gas at 1 bar, in eV": {"rev-vdW-DF2": [-0.68, -0.99, -1.04, -1.09], "r²SCAN+rVV10": [-0.7, -1.01, -1.06, -1.11], "optB88-vdW": [-0.68, -0.99, -1.04, -1.1], "RPBE": [-0.78, -1.09, -1.15, -1.2]}, "agreement": "The functionals agree on the sign at 300 °C, where they differ by up to 0.11 eV, or 10% of its mean size."}}, "decomposition_in_the_gas": {"method": "Single points in Gaussian bases in our DFT code, on PBE0-D3(BJ) structures, for the single steps that a search with the learned potential OrbMol-v2 found likeliest. Saddles have transition-state theory's rates, and bonds that break without one a ceiling, from rejoining at every collision. The rates are for 10 Pa of the vapour in 100 Pa of N2, and are forward ones alone, so less is lost where the products rejoin. Surfaces, chains and routes of several steps aren't counted, and can be far faster. Against 5 measured rates of silanes' and aluminium alkyls' eliminations at high pressure, the rates were off by a mean factor of 18.1 in ωB97M-V, 19.8 in PBE0-D3(BJ) and 86.0 in r²SCAN-D4. As free-energy barriers, in ωB97M-V, 8 differences between them of over 0.2 eV (0.68 on average) were 29% off, and 100% had the right sign. So ωB97M-V missed our pass mark (tenfold, with differences under 50% off and 85% right in sign). No transition metal's rate was checked, nor the slowing at low pressure. These rates aren't in the simulation.", "Ru(tmm)(CO)3": {"fastest_at_400_°C": "Ru(tmm)(CO)3 → Ru(tmm)(CO)2 + CO", "log10 of a ceiling on the calculated channels' forward rate per second at 200, 300 and 400 °C": {"ωB97M-V": [-0.9, 2.5, 4.6], "PBE0-D3(BJ)": [-3.2, 0.6, 3.2], "r²SCAN-D4": [-3.7, 0.2, 2.9], "ωB97M(2)": [-2.6, 1.1, 3.6], "CCSD(T)": [-1.5, 2.0, 4.3]}}, "CH3OH": {"fastest_at_400_°C": "CH3OH → CH3 + OH", "log10 of a ceiling on the calculated channels' forward rate per second at 200, 300 and 400 °C": {"ωB97M-V": [-27.2, -20.1, -15.0], "PBE0-D3(BJ)": [-26.3, -19.3, -14.4], "r²SCAN-D4": [-24.5, -17.9, -13.2], "ωB97M(2)": [-27.5, -20.3, -15.2], "CCSD(T)": [-26.8, -19.7, -14.8]}}}}, "simulated_growth": {"about": "Simulated every 25 °C. Growth is the metal's atoms a nm² in the last cycle, and counts from 0.15. It's unlimited, as in chemical vapour deposition, if it's over 30 or if a dose of the precursor by itself still deposits over a quarter as much after 200 to 1,900 s of it, on the shared steps, which lack any traps or routes that this cycle's add. That deposit may then still be changing, by tenfold or more. What one reactant deposits otherwise is named at about that share, and etching is a net loss of the metal. Such rates assume an endless supply of gas. Self-limited growth needn't be saturated, since the cycle may clear the residues that stop a reactant by itself. A window is where growth is self-limited, the metal's share of the deposit is within 9 at.% of the film's, the precursor doesn't go on depositing with its residues, and no foreign solid is named. One is named only if it's favoured at the end of every dose (in unlimited growth, of the precursor's), among the elements and the incomplete set of compounds, nearly all binary, that were calculated. The face also has to hold over one atom a nm² of each of its foreign elements, even if only in whole ligands, so a solid may be favoured within a window too. Of several, the one that gains most for each of its atoms is named, though another may be more stable. All four functionals put every checked deposition from a halide, a carbonyl or RuO4 too far uphill, by about half of its enthalpy's mean size, so a lack of growth, or etching, may be false even where they agree.", "doubt": "The precursor's carbon has no sink in the model's main runs, so any that stays shuts the face, and limits the growth by assumption. A lack of deposition by the precursor alone, or a window's upper end, is therefore no sign that it's stable. In the other limit, if its carbon can also become graphite with no barrier, which may be too easy, the precursor alone first goes on depositing at 275 °C in rev-vdW-DF2. Only bare C atoms and chains become graphite, so any other fragments can jam the face, and delay that by over 100 K.", "rev-vdW-DF2": {"outcomes": {"50 to 650 °C": "no growth of Ru, with solid C favoured"}, "°C": [100, 150, 200, 250, 300, 350, 400], "Ru in a cycle": [0, 0, 0, 0, 0, 0, 0], "Ru from the precursor alone, with no sink for its carbon": [0, 0, 0, 0, 0, 0, 0], "Ru from the precursor alone, if its residues can form solids, and its carbon graphite, with no barrier": [0, 0, 0, 0.019, 5.4, 7.0, 26], "C left in broken ligands by its first dose": [8.2, 15, 16, 16, 16, 16, 16], "at_400_°C_where_the_cycles_give_no_growth": {"left_on_each_nm2": {"CHCC*": 5.0, "C2*": 0.36}, "most_limiting_step": "C2H2* → C2H2(g), in the dose and purge of CH3OH. Its barrier on the bare face is 3.41 eV. Made ten times faster both ways, it raises the growth a few cycles later from 5.3e-06 to 4.7e-05, the most of 26 tried that pile up no residue. Over the last 20 of 200 more cycles the mean growth is 8.8e-05 with that haste, and 1.2e-05 without."}}, "r²SCAN+rVV10": {"outcomes": {"50 to 650 °C": "no growth of Ru, with solid C favoured"}, "°C": [100, 150, 200, 250, 300, 350, 400], "Ru in a cycle": [0, 0, 0, 0, 0, 0, 0], "Ru from the precursor alone, with no sink for its carbon": [0.019, 0, 0, 0, 0, 0, 0], "Ru from the precursor alone, if its residues can form solids, and its carbon graphite, with no barrier": [0.024, 0, 0, 0, 5.3, 6.0, 14], "still_changing_in_the_last_cycle": "75 °C", "C left in broken ligands by its first dose": [7.5, 12, 16, 16, 16, 16, 16], "at_400_°C_where_the_cycles_give_no_growth": {"left_on_each_nm2": {"CHCC*": 5.2, "C2*": 0.18}, "most_limiting_step": "None was found within a few cycles, but making C2H2* → C2H2(g) ten times faster both ways helps later. Over the last 20 of 200 more cycles the mean growth is 2.5e-05 with that haste, and 3.7e-06 without. No other step was followed so long."}}, "optB88-vdW": {"outcomes": {"50 to 650 °C": "no growth of Ru, with solid C favoured"}, "°C": [100, 150, 200, 250, 300, 350, 400], "Ru in a cycle": [0, 0, 0, 0, 0, 0, 0], "Ru from the precursor alone, with no sink for its carbon": [0, 0, 0, 0, 0, 0, 0], "Ru from the precursor alone, if its residues can form solids, and its carbon graphite, with no barrier": [0, 0, 0, 0, 5.3, 5.7, 10], "C left in broken ligands by its first dose": [10, 15, 16, 16, 16, 16, 16], "at_400_°C_where_the_cycles_give_no_growth": {"left_on_each_nm2": {"CHCC*": 5.1, "C2*": 0.22}, "most_limiting_step": "C2H2* → C2H2(g), in the dose and purge of CH3OH. Its barrier on the bare face is 3.18 eV. Made ten times faster both ways, it raises the growth a few cycles later from 7.8e-05 to 0.00043, the most of 29 tried that pile up no residue. Over the last 20 of 200 more cycles the mean growth is 0.00054 with that haste, and 7.8e-05 without."}}, "RPBE": {"outcomes": {"50 to 650 °C": "no growth of Ru, with solid C favoured"}, "°C": [100, 150, 200, 250, 300, 350, 400], "Ru in a cycle": [0, 0, 0, 0, 0, 0, 0], "Ru from the precursor alone, with no sink for its carbon": [0, 0, 0, 0, 0, 0, 0], "Ru from the precursor alone, if its residues can form solids, and its carbon graphite, with no barrier": [0, 0, 0.67, 5.4, 16, 1200, 11000], "C left in broken ligands by its first dose": [12, 11, 9.9, 9.7, 9.0, 8.1, 6.6], "at_400_°C_where_the_cycles_give_no_growth": {"left_on_each_nm2": {"C*": 4.6, "CHCC*": 0.55, "C2*": 0.23}, "most_limiting_step": "The face is still slowly filling with C, of which the doses remove less than they bring."}}, "rev-vdW-DF2, if every adsorbate crowds every other": {"50 to 650 °C": "no growth of Ru, with solid C favoured"}}, "one_simulated_cycle": {"about": "Cycle 100 of rev-vdW-DF2's simulation at 400 °C, on each nm². Only the largest amounts are given.", "doses": [{"dose": "Ru(tmm)(CO)3", "gases_given_off_less_taken_up": {"H2(g)": 0.014}, "left_after_its_purge": {"CHCC*": 5.0, "C2*": 0.4}}, {"dose": "CH3OH", "gases_given_off_less_taken_up": {"CH3OH(g)": -0.046, "H2(g)": 0.041, "HCHO(g)": 0.037, "CO(g)": 0.0085}, "left_after_its_purge": {"CHCC*": 5.0, "C2*": 0.36}}]}, "simulated_window_up_to_400_°C": {"rev-vdW-DF2": "none", "r²SCAN+rVV10": "none", "optB88-vdW": "none", "RPBE": "none", "agreement": "No functional has one.", "rev-vdW-DF2, if every adsorbate crowds every other": "none"}}